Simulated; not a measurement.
{"step": "CNH2* → NH2* + C*", "face": "NbSi₂(10-12)", "about": "Part of a network of reactions for the thermal atomic layer deposition of NbSi2 on itself. The slab was cut from the crystal at rev-vdW-DF2's lattice (a = 4.810, c = 6.607 Å), and is 7.6 Å thick, with its lowest 52% of atoms held and Si outermost. In rev-vdW-DF2 it had the lowest surface energy, by only 1 to 3%, of 24 endings of 6 low-index faces that aren't polar, each in its smallest cell, at chemical potentials midway between those of the film's equilibria with its two neighbouring solids. In rev-vdW-DF2's tests of this slab with Cl, CO and an adatom, a finer k-mesh than the energies' moved an energy of adsorption by up to 0.006 eV (0.5%), a wider cell (where the site was the same) by 0.01 eV (1.0%), and more held layers by 0.03 eV (2.5%), where the percentages are of those energies' mean size.", "method": "Plane-wave PAW DFT in our DFT code. rev-vdW-DF2 made the structures and vibrations, from starts that learned potentials proposed, and r²SCAN+rVV10, optB88-vdW and RPBE are single points on those structures. optB88-vdW is close kin to rev-vdW-DF2, so their agreement shows little, and RPBE has no dispersion, so it binds large fragments too weakly. A star marks what is adsorbed. Each fragment is alone in its cell on a clean face, where a film that grows is crowded and rough. Energies are electronic, with no zero-point energy unless they say so. The slab is Nb27Si60, with its lowest 45 atoms held, in a cell of 1.53 nm² by 22.5 Å, with a dipole correction. Its k-mesh is 2×2 shifted for structures and 3×3 shifted for energies, which are extrapolated from a Gaussian smearing of 0.2 eV. Each energy had a search for lower electronic states. rev-vdW-DF2's also tested for a magnet, and the other methods have spin only where it found one. Wavenumbers are with the slab held still, so by the reduced mass the stretch of a bond to one of its atoms is too low, by up to about half where that atom is much the lighter. Reactants and products are each at their lowest found, and apart, from runs that aren't among those timed here. Atoms count as bonded within 1.22 times the sum of their covalent radii plus 0.1 Å, and hollows of different stacking aren't told apart.", "search": "The learned potential PET-MAD began 18 scans and 40 guesses with the bonds half made, and refined the lowest, which it also tried at 24 other places. Another learned potential climbed from 32 copies of the lowest tops. DFT tried 1 of the lowest paths, and a lower one may exist. Moves between sites and conformers are taken to be faster than the step. One calculator jumped between all these structures, which is the likely cause of any warning on its trajectory's energy.", "known_errors": ["Against 15 barriers of small molecules on Ru, Rh, Ir and NiAl, derived from measurements (three are those of functionals that match molecular beams, one of them RPBE), the mean absolute error was 0.41 eV (46% of the mean size) in rev-vdW-DF2, 0.50 (55%) in r²SCAN+rVV10, 0.35 (39%) in optB88-vdW and 0.16 (18%) in RPBE. On average rev-vdW-DF2 put the 7 from the gas 0.56 eV (77%) too low, the 5 splittings on the surface 0.29 eV (31%) too low and the 3 recombinations 0.28 eV (22%) too high. In rev-vdW-DF2, 29 differences between them of over 0.2 eV (0.87 on average) were 58% off, and 86% had the right sign. So rev-vdW-DF2 missed our pass mark (0.2 eV and 25%, with differences under 50% off and 85% right in sign). RPBE met it. Trends between faces are barely tested. No measured case had a halogen, a precursor or a large ligand, or was on Mo or a silicide.", "A random 162 steps were searched again on PET-MAD alone, about three times as hard and from another seed. In rev-vdW-DF2 its top was over 0.1 eV lower (about 14% of a typical barrier) in 24, and that much higher in 11. Only 10 of the lower ones were converged saddles that lead to the products, and those were at most 0.5 eV lower.", "As a test of the program alone, VASP made r²SCAN+rVV10 single points on the same structures for 1099 steps of smaller fragments without spin. Its barriers differed from our DFT code's by a mean 0.004 eV (0.6% of their mean size), and by at most 0.03."], "outcome": "The top is a saddle that was converged on DFT's forces, with a negative curvature along its mode. DFT relaxations from its two sides gave the structures before and after it. Those could stop at 0.05 eV/Å, so either may be a shelf and no true minimum.", "top_above_the_reactants_eV": {"rev-vdW-DF2": 1.15, "r²SCAN+rVV10": 1.18, "optB88-vdW": 1.09, "RPBE": 1.03, "range": "0.15 eV, 13% of their mean size (0.09 eV without RPBE)"}, "reaction_energy_eV": {"rev-vdW-DF2": -0.69, "r²SCAN+rVV10": -0.78, "optB88-vdW": -0.73, "RPBE": -0.67, "range": "0.11 eV, 15% of their mean size (0.09 eV without RPBE)", "signs": "agree"}, "rates": {"about": "By transition-state theory, at kT/h over the highest in free energy of the top and the two sides, with no tunnelling, diffusion or count of equivalent paths. Where two fragments meet, a constant is per site, and is to be multiplied by both coverages. The adsorbate's atoms vibrate harmonically on a rigid slab, with imaginary modes and those under 50 cm⁻¹ raised to that, which understates the entropy of what is loosely bound.", "°C": [200, 300, 400], "forward": {"rev-vdW-DF2_zero_point_change_to_the_top_eV": -0.08, "rev-vdW-DF2_prefactor_over_the_top_at_300_°C_per_s": "8.7e+12", "log10_rate_constant_per_s": {"rev-vdW-DF2": [1.6, 3.6, 5.0], "r²SCAN+rVV10": [1.2, 3.3, 4.8], "optB88-vdW": [2.1, 4.1, 5.5], "RPBE": [2.8, 4.6, 5.9], "range": [1.6, 1.3, 1.1], "range_without_RPBE": [0.9, 0.8, 0.7]}}, "backward": {"rev-vdW-DF2_zero_point_change_to_the_top_eV": -0.03, "rev-vdW-DF2_prefactor_over_the_top_at_300_°C_per_s": "8.8e+12", "log10_rate_constant_per_s": {"rev-vdW-DF2": [-6.3, -2.9, -0.5], "r²SCAN+rVV10": [-7.6, -4.0, -1.5], "optB88-vdW": [-6.1, -2.8, -0.4], "RPBE": [-4.9, -1.7, 0.5], "range": [2.7, 2.3, 2.0], "range_without_RPBE": [1.5, 1.2, 1.1]}}}, "in_rev-vdW-DF2": {"apart": {"CNH2*": "C to 2 Nb and 1 Si; N to 1 Nb", "C*": "C to 3 Nb and 3 Si", "NH2*": "N to 1 Nb and 1 Si"}, "along_the_path": {"before": {"eV_against_the_top_on_the_structures_mesh": -0.95, "parting_C1–N2_Å": 1.49, "bonded": "C to 1 Nb and 2 Si; N to 1 Si"}, "top": {"eV_against_the_top_on_the_structures_mesh": 0.0, "parting_C1–N2_Å": 2.15, "bonded": "C to 1 Nb and 2 Si; N to 1 Si"}, "after": {"eV_against_the_top_on_the_structures_mesh": -1.32, "parting_C1–N2_Å": 3.24, "bonded": "C to 1 Nb and 2 Si; N to 1 Nb and 1 Si"}}, "at_the_top": {"bonds_to_the_slab_Å": {"C1–Si(s)": [1.84, 1.89], "C1–Nb(s)": [2.16], "N2–Si(s)": [1.83]}, "own_bonds_Å": {"N2–H3": 1.02, "N2–H4": 1.03}, "bader_charge_e": -2.23, "bader_charges_e": {"C1": -1.71, "N2": -1.28, "H3": 0.39, "H4": 0.38}, "work_function_eV": {"clean": 4.98, "with_it": 4.58}, "d_band_centre_of_the_bonded_atoms_when_clean_eV": 0.59, "largest_move_of_a_slab_atom_Å": 0.51, "wavenumbers_cm-1": "367i 136 370 443 491 526 633 689 774 1496 3345 3466", "structure_Å": "C1 0.00 0.00 0.15; N2 1.11 -1.44 1.30; H3 1.64 -0.79 1.88; H4 0.64 -2.15 1.88; Nb(s) 1.19 0.39 -1.61; Si(s) -1.44 -0.84 -0.62; Si(s) -0.26 1.87 0.16; Si(s) 1.82 -1.83 -0.34"}}, "doubts": ["Some of these results are doubtful; see the notes after them."], "notes_on_the_results": {"doubts": ["CNH2* moves an atom of the slab by 0.78 Å, so it doesn't simply lie on the face as that was cut."]}, "run_times": ["a search for a fragment's poses with the learned potential PET-MAD (91 atoms): 154 s on 16 vCPUs (AMD EPYC).", "a search for a step's saddles with the learned potential PET-MAD (91 atoms): 786 s on 16 vCPUs (AMD EPYC).", "rev-vdW-DF2 search for a saddle and its ends in our DFT code, with the learned potential PET-MAD choosing the steps (91 atoms): 436 s on 16 vCPUs (AMD EPYC).", "rev-vdW-DF2 relaxation of a slab in our DFT code (87 atoms): 33 s on 16 vCPUs (AMD EPYC).", "rev-vdW-DF2 single point on a slab in our DFT code, with a search for lower electronic states, 3 runs (87 to 91 atoms): 16 to 262 s each on 16 vCPUs (AMD EPYC).", "r²SCAN+rVV10 single point on a slab in our DFT code, with a search for lower electronic states, 2 runs (87 to 91 atoms): 126 to 136 s each on 16 vCPUs (AMD EPYC).", "optB88-vdW single point on a slab in our DFT code, with a search for lower electronic states, 2 runs (87 to 91 atoms): 36 to 69 s each on 16 vCPUs (AMD EPYC, Intel Xeon).", "RPBE single point on a slab in our DFT code, with a search for lower electronic states, 2 runs (87 to 91 atoms): 31 to 37 s each on 16 vCPUs (AMD EPYC).", "searches for saddles and their ends with a learned potential, and not DFT (91 atoms): 7 s on one shared H100.", "rev-vdW-DF2 force constants of an adsorbate by finite differences in our DFT code (91 atoms): 268 s on 16 vCPUs (AMD EPYC)."]}